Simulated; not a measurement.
{"material": "Al₃Sc(111) on Pt₂Si(100) (ThH₂ structure)", "family": "metal films on ceramics with which they would react", "design": {"metal": "Al3Sc(111)", "substrate": "Pt2Si(100)"}, "interface": "Al₃Sc(111) on Pt₂Si(100) (ThH₂ structure)", "metal_structure": "L1₂", "model": "A clean film on a clean face, at 0 K. It is strained to a common cell with at least six of its atoms to a layer, and never to a smaller one or a multiple of that, even where the two lattices match, so it usually meets the face at many different sites. The work of adhesion is the work to part them, or twice the metal's surface energy if that is less. The contact angle follows from it by the Young–Dupré equation.", "method": "r²SCAN+rVV10 with PAW at 450 eV, in the DFT code. The learned potential PET-MAD searched for the face's reconstruction and the film's placing, and DFT relaxed the lowest that it found, with the ceramic's lower half held and the film's outer layers rigid. There is no dipole correction. Each material's crystal and surface energy, and an insulator's band edges, were calculated once beforehand, and aren't among this design's timed runs.", "check_against_measurements": {"summary": "This method failed its check. On 45 pairs that would react, changes in the work of adhesion were 1.3 J/m² from those of liquid drops, mostly read at second hand, where 0.45 was allowed and predicting none gives 0.94. Under half of the large changes had the right sign. The drops' works were divided by 0.78, for temperature. A real drop lies on the products of its reaction, while this film lies on the unreacted crystal. The angle was not scored, and the height and any barrier are unchecked.", "properties": {}}, "warnings": ["The film is perfectly ordered, and none of its elements is let gather at a face. Its contact angle is only formal."], "work_of_adhesion_J_per_m2": 3.0, "work_to_part_J_per_m2": 3.15, "work_to_part_before_sides_relax_J_per_m2": 3.56, "work_to_part_by_PET_MAD_J_per_m2": 2.75, "given_back_as_sides_relax_J_per_m2": {"film": 0.16, "ceramic": 0.25}, "contact_angle_degrees": 0, "metal_surface_energy_J_per_m2": 1.5, "ceramic_surface_energy_mean_of_both_faces_J_per_m2": 2.01, "first_layer_above_highest_ceramic_atom_angstrom": 2.12, "first_layer_to_nearest_ceramic_atom": {"Al–Pt": {"least_angstrom": 2.45, "mean_angstrom": 2.58, "film_atoms": 12, "film_atoms_near_the_least": 11, "near_means_within_angstrom": 0.35}, "Al–Si": {"least_angstrom": 2.61, "mean_angstrom": 3.03, "film_atoms": 12, "film_atoms_near_the_least": 6, "near_means_within_angstrom": 0.35}, "Sc–Pt": {"least_angstrom": 2.77, "mean_angstrom": 2.88, "film_atoms": 4, "film_atoms_near_the_least": 3, "near_means_within_angstrom": 0.35}, "Sc–Si": {"least_angstrom": 2.66, "mean_angstrom": 3.35, "film_atoms": 4, "film_atoms_near_the_least": 2, "near_means_within_angstrom": 0.35}}, "in_the_top_angstrom_of_a_cell_of_the_bare_face": "1 Si and 2 Pt", "area_angstrom2": 116.7, "film_principal_strains": [0.0284, -0.0156], "angle_as_laid_between_film_shortest_in_plane_bond_and_face_shortest_repeat_degrees": 31.1, "k_mesh": [4, 2, 1], "crystals": ["Pt₂Si is indexed in I4/mmm, with a = 3.935 Å, c = 5.933 Å, as DFT relaxed it. It started from the Crystallography Open Database's entry 1539010, which PET-MAD relaxed first.", "Al₃Sc is indexed in Pm-3m, with a = 4.079 Å, as DFT relaxed it. It started from the Materials Project's entry mp-2121, which PET-MAD relaxed first."], "structure_relaxed_by_PET_MAD": {"cell_angstrom": [[0.0, 5.933, 0.0], [-19.673, 0.0, 0.0], [0.0, 0.0, 28.363]], "elements": ["Pt", "Pt", "Pt", "Pt", "Pt", "Pt", "Pt", "Pt", "Pt", "Pt", "Si", "Si", "Si", "Si", "Si", "Pt", "Pt", "Pt", "Pt", "Pt", "Pt", "Pt", "Pt", "Pt", "Pt", "Si", "Si", "Si", "Si", "Si", "Pt", "Pt", "Pt", "Pt", "Pt", "Pt", "Pt", "Pt", "Pt", "Pt", "Si", "Si", "Si", "Si", "Si", "Pt", "Pt", "Pt", "Pt", "Pt", "Pt", "Pt", "Pt", "Pt", "Pt", "Si", "Si", "Si", "Si", "Si", "Pt", "Pt", "Pt", "Pt", "Pt", "Pt", "Pt", "Pt", "Pt", "Pt", "Si", "Si", "Si", "Si", "Si", "Al", "Al", "Al", "Al", "Al", "Al", "Al", "Al", "Al", "Al", "Al", "Al", "Sc", "Sc", "Sc", "Sc", "Al", "Al", "Al", "Al", "Al", "Al", "Al", "Al", "Al", "Al", "Al", "Al", "Sc", "Sc", "Sc", "Sc", "Al", "Al", "Al", "Al", "Al", "Al", "Al", "Al", "Al", "Al", "Al", "Al", "Sc", "Sc", "Sc", "Sc", "Al", "Al", "Al", "Al", "Al", "Al", "Al", "Al", "Al", "Al", "Al", "Al", "Sc", "Sc", "Sc", "Sc"], "positions_angstrom": [[-13.774, 4.548, 5.615], [-9.839, 4.548, 5.615], [-5.905, 4.548, 5.615], [-1.97, 4.548, 5.615], [-17.708, 4.548, 5.615], [-13.774, 1.379, 5.616], [-9.839, 1.379, 5.616], [-5.905, 1.379, 5.616], [-1.97, 1.379, 5.616], [-17.709, 1.379, 5.616], [-15.742, 5.931, 5.5], [-11.807, 5.931, 5.5], [-7.872, 5.931, 5.5], [-3.938, 5.931, 5.5], [-0.003, 5.931, 5.5], [-15.74, 1.495, 7.544], [-11.805, 1.495, 7.544], [-7.871, 1.495, 7.544], [-3.936, 1.495, 7.544], [-0.002, 1.495, 7.544], [-15.74, 4.436, 7.544], [-11.805, 4.436, 7.544], [-7.871, 4.436, 7.544], [-3.936, 4.436, 7.544], [-0.002, 4.436, 7.544], [-13.773, 2.966, 7.466], [-9.838, 2.966, 7.466], [-5.904, 2.966, 7.466], [-1.969, 2.966, 7.466], [-17.707, 2.966, 7.466], [-13.771, 4.45, 9.503], [-9.836, 4.45, 9.503], [-5.902, 4.45, 9.503], [-1.967, 4.45, 9.503], [-17.706, 4.45, 9.503], [-13.771, 1.483, 9.503], [-9.836, 1.483, 9.503], [-5.902, 1.483, 9.503], [-1.967, 1.483, 9.503], [-17.706, 1.483, 9.503], [-15.738, 0.0, 9.503], [-11.804, 0.0, 9.503], [-7.869, 0.0, 9.503], [-3.935, 0.0, 9.503], [0.0, 0.0, 9.503], [-15.72, 1.489, 11.498], [-11.796, 1.554, 11.382], [-7.878, 1.483, 11.526], [-3.953, 1.512, 11.463], [-0.0, 1.469, 11.542], [-15.721, 4.439, 11.498], [-11.797, 4.374, 11.382], [-7.879, 4.445, 11.527], [-3.954, 4.419, 11.465], [-0.001, 4.461, 11.544], [-13.792, 2.965, 11.515], [-9.806, 2.965, 11.54], [-5.918, 2.966, 11.594], [-1.949, 2.967, 11.529], [-17.72, 2.966, 11.594], [-13.628, 4.418, 13.565], [-9.982, 4.433, 13.599], [-5.936, 4.464, 13.637], [-2.049, 4.44, 13.574], [-17.61, 4.475, 13.589], [-13.628, 1.51, 13.565], [-9.984, 1.497, 13.602], [-5.934, 1.467, 13.635], [-2.051, 1.494, 13.576], [-17.61, 1.456, 13.59], [-15.583, 5.931, 13.389], [-11.809, 5.93, 13.107], [-7.992, 5.931, 13.414], [-3.955, 5.932, 13.339], [-0.015, 5.935, 13.545], [-21.353, 8.901, 15.647], [-36.314, 5.932, 15.792], [-31.448, 8.897, 15.051], [-26.267, 5.936, 15.774], [-18.992, 10.312, 15.735], [-33.777, 7.299, 15.962], [-28.79, 10.321, 15.897], [-23.789, 7.468, 15.552], [-18.994, 7.491, 15.732], [-33.776, 10.496, 15.962], [-28.793, 7.481, 15.899], [-23.792, 10.34, 15.559], [-21.371, 5.936, 15.906], [-36.106, 8.898, 15.621], [-31.268, 5.932, 15.823], [-26.288, 8.9, 15.843], [-23.13, 5.933, 18.096], [-18.144, 8.9, 18.079], [-32.904, 5.932, 18.158], [-28.001, 8.9, 18.159], [-20.638, 7.458, 18.142], [-35.41, 10.373, 18.126], [-30.439, 7.419, 18.142], [-25.526, 10.386, 18.148], [-20.637, 10.34, 18.144], [-35.408, 7.423, 18.128], [-30.436, 10.378, 18.143], [-25.526, 7.412, 18.151], [-23.103, 8.898, 18.068], [-18.229, 5.933, 18.173], [-32.878, 8.899, 18.152], [-27.971, 5.933, 18.152], [-19.821, 5.932, 20.507], [-34.576, 8.898, 20.507], [-29.658, 5.932, 20.507], [-24.74, 8.898, 20.507], [-22.28, 10.381, 20.507], [-37.035, 7.415, 20.507], [-32.117, 10.381, 20.507], [-27.199, 7.415, 20.507], [-22.28, 7.415, 20.507], [-37.035, 10.381, 20.507], [-32.117, 7.415, 20.507], [-27.199, 10.381, 20.507], [-19.821, 8.898, 20.507], [-34.576, 5.932, 20.507], [-29.658, 8.898, 20.507], [-24.74, 5.932, 20.507], [-21.461, 8.898, 22.862], [-36.215, 5.932, 22.862], [-31.297, 8.898, 22.862], [-26.379, 5.932, 22.862], [-19.002, 10.381, 22.862], [-33.756, 7.415, 22.862], [-28.838, 10.381, 22.862], [-23.92, 7.415, 22.862], [-19.002, 7.415, 22.862], [-33.756, 10.381, 22.862], [-28.838, 7.415, 22.862], [-23.92, 10.381, 22.862], [-21.461, 5.932, 22.862], [-36.215, 8.898, 22.862], [-31.297, 5.932, 22.862], [-26.379, 8.898, 22.862]]}, "structure_relaxed_by_DFT": {"cell_angstrom": [[0.0, 5.933, 0.0], [-19.673, 0.0, 0.0], [0.0, 0.0, 28.363]], "elements": ["Pt", "Pt", "Pt", "Pt", "Pt", "Pt", "Pt", "Pt", "Pt", "Pt", "Si", "Si", "Si", "Si", "Si", "Pt", "Pt", "Pt", "Pt", "Pt", "Pt", "Pt", "Pt", "Pt", "Pt", "Si", "Si", "Si", "Si", "Si", "Pt", "Pt", "Pt", "Pt", "Pt", "Pt", "Pt", "Pt", "Pt", "Pt", "Si", "Si", "Si", "Si", "Si", "Pt", "Pt", "Pt", "Pt", "Pt", "Pt", "Pt", "Pt", "Pt", "Pt", "Si", "Si", "Si", "Si", "Si", "Pt", "Pt", "Pt", "Pt", "Pt", "Pt", "Pt", "Pt", "Pt", "Pt", "Si", "Si", "Si", "Si", "Si", "Al", "Al", "Al", "Al", "Al", "Al", "Al", "Al", "Al", "Al", "Al", "Al", "Sc", "Sc", "Sc", "Sc", "Al", "Al", "Al", "Al", "Al", "Al", "Al", "Al", "Al", "Al", "Al", "Al", "Sc", "Sc", "Sc", "Sc", "Al", "Al", "Al", "Al", "Al", "Al", "Al", "Al", "Al", "Al", "Al", "Al", "Sc", "Sc", "Sc", "Sc", "Al", "Al", "Al", "Al", "Al", "Al", "Al", "Al", "Al", "Al", "Al", "Al", "Sc", "Sc", "Sc", "Sc"], "positions_angstrom": [[-13.774, 4.548, 5.615], [-9.839, 4.548, 5.615], [-5.905, 4.548, 5.615], [-1.97, 4.548, 5.615], [-17.708, 4.548, 5.615], [-13.774, 1.379, 5.616], [-9.839, 1.379, 5.616], [-5.905, 1.379, 5.616], [-1.97, 1.379, 5.616], [-17.709, 1.379, 5.616], [-15.742, 5.931, 5.5], [-11.807, 5.931, 5.5], [-7.872, 5.931, 5.5], [-3.938, 5.931, 5.5], [-0.003, 5.931, 5.5], [-15.74, 1.495, 7.544], [-11.805, 1.495, 7.544], [-7.871, 1.495, 7.544], [-3.936, 1.495, 7.544], [-0.002, 1.495, 7.544], [-15.74, 4.436, 7.544], [-11.805, 4.436, 7.544], [-7.871, 4.436, 7.544], [-3.936, 4.436, 7.544], [-0.002, 4.436, 7.544], [-13.773, 2.966, 7.466], [-9.838, 2.966, 7.466], [-5.904, 2.966, 7.466], [-1.969, 2.966, 7.466], [-17.707, 2.966, 7.466], [-13.771, 4.45, 9.503], [-9.836, 4.45, 9.503], [-5.902, 4.45, 9.503], [-1.967, 4.45, 9.503], [-17.706, 4.45, 9.503], [-13.771, 1.483, 9.503], [-9.836, 1.483, 9.503], [-5.902, 1.483, 9.503], [-1.967, 1.483, 9.503], [-17.706, 1.483, 9.503], [-15.738, 0.0, 9.503], [-11.804, 0.0, 9.503], [-7.869, 0.0, 9.503], [-3.935, 0.0, 9.503], [0.0, 0.0, 9.503], [-15.731, 1.498, 11.476], [-11.793, 1.562, 11.375], [-7.864, 1.493, 11.502], [-3.946, 1.503, 11.471], [0.006, 1.474, 11.523], [-15.731, 4.435, 11.476], [-11.793, 4.371, 11.375], [-7.864, 4.44, 11.503], [-3.946, 4.431, 11.471], [0.006, 4.459, 11.523], [-13.803, 2.967, 11.502], [-9.788, 2.967, 11.513], [-5.904, 2.967, 11.545], [-1.949, 2.967, 11.504], [-17.723, 2.967, 11.548], [-13.658, 4.447, 13.495], [-9.941, 4.447, 13.528], [-5.903, 4.467, 13.576], [-2.013, 4.427, 13.532], [-17.622, 4.468, 13.549], [-13.659, 1.486, 13.495], [-9.941, 1.486, 13.528], [-5.904, 1.466, 13.576], [-2.013, 1.507, 13.532], [-17.621, 1.466, 13.549], [-15.627, 5.933, 13.37], [-11.799, 5.934, 13.099], [-7.954, 5.933, 13.389], [-3.9, 5.934, 13.391], [-0.012, 5.933, 13.53], [-21.431, 8.9, 15.612], [-36.349, 5.934, 15.76], [-31.506, 8.9, 14.934], [-26.322, 5.934, 15.717], [-19.029, 10.345, 15.691], [-33.818, 7.337, 15.894], [-28.861, 10.361, 15.855], [-23.866, 7.451, 15.579], [-19.029, 7.456, 15.691], [-33.818, 10.464, 15.894], [-28.861, 7.441, 15.855], [-23.867, 10.35, 15.58], [-21.426, 5.934, 15.861], [-36.186, 8.901, 15.632], [-31.333, 5.934, 15.756], [-26.379, 8.9, 15.759], [-23.144, 5.934, 18.077], [-18.178, 8.9, 18.063], [-32.929, 5.934, 18.1], [-28.024, 8.901, 18.115], [-20.664, 7.437, 18.107], [-35.434, 10.371, 18.102], [-30.471, 7.422, 18.099], [-25.546, 10.393, 18.087], [-20.664, 10.363, 18.107], [-35.434, 7.43, 18.102], [-30.471, 10.379, 18.098], [-25.546, 7.408, 18.087], [-23.123, 8.9, 18.017], [-18.244, 5.934, 18.11], [-32.907, 8.9, 18.075], [-27.997, 5.934, 18.087], [-19.838, 5.934, 20.455], [-34.593, 8.9, 20.455], [-29.675, 5.934, 20.455], [-24.757, 8.9, 20.455], [-22.298, 10.384, 20.455], [-37.052, 7.417, 20.455], [-32.134, 10.384, 20.455], [-27.216, 7.417, 20.455], [-22.298, 7.417, 20.455], [-37.052, 10.384, 20.455], [-32.134, 7.417, 20.455], [-27.216, 10.384, 20.455], [-19.838, 8.9, 20.455], [-34.593, 5.934, 20.455], [-29.675, 8.9, 20.455], [-24.757, 5.934, 20.455], [-21.478, 8.9, 22.81], [-36.232, 5.934, 22.81], [-31.314, 8.9, 22.81], [-26.396, 5.934, 22.81], [-19.019, 10.384, 22.81], [-33.773, 7.417, 22.81], [-28.855, 10.384, 22.81], [-23.937, 7.417, 22.81], [-19.019, 7.417, 22.81], [-33.773, 10.384, 22.81], [-28.855, 7.417, 22.81], [-23.937, 10.384, 22.81], [-21.478, 5.934, 22.81], [-36.232, 8.9, 22.81], [-31.314, 5.934, 22.81], [-26.396, 8.9, 22.81]]}, "work_of_adhesion_is_capped": "The calculated work to part is larger than the metal's own work of cohesion, so the work of adhesion is the latter. The work to part is the interface's, and a margin of under about 0.1 J/m² doesn't settle which would break first.", "notes_on_the_results": {"warnings": ["By PET-MAD's energies of known phases, these two would react, by 0.46 eV an atom. This is their contact before any new phase has grown."]}, "run_times": ["search of a film's placings with PET-MAD (139 atoms): 126 s on 16 vCPUs (AMD EPYC).", "r²SCAN+rVV10 relaxation of a slab, 5 runs (64 to 139 atoms): 56 to 350 s each on 16 vCPUs (AMD EPYC, Intel Xeon)."]}